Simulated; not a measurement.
{"formula": "Y3Ga4Al2", "space_group": "C2/m", "property": "Bader charges", "method": {"name": "r²SCAN, with Bader's analysis of the density", "program": "our DFT code", "known_error": "In our tests on over 100 crystals, our DFT code's and VASP's mean charges of an element differed by 0.01 e in the median, and by about 0.3 e at most, in perchlorates, where our DFT code's match a calculation with all the electrons."}, "notes": ["Sites are numbered by element in the order of the structure's list, and are given only where an element's atoms differ by 0.05 e or more.", "A Bader charge is not an oxidation state: in a salt it's usually smaller, and in an alloy it also counts how the atoms share the space.", "Our own script averages the atoms' charges, and gives any maximum of the density on a bond between two like atoms of a non-metal or metalloid to those atoms.", "Electrons between the atoms, as in an electride, count as an atom's unless the density has a maximum there."], "values": {"mean_charges_e": {"Y": 1.62, "Ga": -1.6, "Al": 0.77}, "charges_of_unlike_sites_e": {"Ga1": -1.86, "Ga2": -1.34}, "mean_basin_volumes_Å3": {"Y": 17.1, "Ga": 27.4, "Al": 15.0}}, "structure": {"cell": {"a": 11.033, "b": 4.217, "c": 8.402, "beta": 102.25}, "sites": [["Y", "2a", 0, 0, 0], ["Y", "4i", 0.3354, 0, 0.3316], ["Ga", "4i", 0.0585, 0, 0.3923], ["Ga", "4i", 0.2825, 0, 0.9494], ["Al", "4i", 0.3885, 0, 0.722]], "relaxed_in": "r²SCAN", "starting_structure": "a calculated one from the Alexandria database"}, "ground_state": {"method": "r²SCAN", "program": "our DFT code", "energy_above_hull_meV_per_atom": 18, "magnetic_order": "none"}, "run_times": {"this_property": ["Our DFT code, r²SCAN single point with Bader charges (9 atoms, 480 k-points): 21 s on 16 vCPUs (Intel Xeon)."]}}